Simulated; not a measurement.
{"film": "amorphous InGaZnO₄", "defect": "an oxygen vacancy", "method": "Plane-wave PAW DFT in VASP 6.6.1, with the potentials In_d, Ga_d_GW, Zn, O and H, at 450 eV, in a periodic amorphous cell of about 72 metal atoms, made self-consistent at the one k-point (¼, ¼, ¼). Each run begins with a rough one in PBEsol, which in a charged cell gives a BRMIX warning, as it starts from neutral atoms. Every run is a single point at a structure that r²SCAN relaxed in our DFT code, in a cell that a learned potential had quenched. A defect's structure is a minimum from a search about one site. It needn't be the lowest there, nor its charge the stable one. The cell has one defect for about 100 O, and a uniform background cancels any charge. Its O are matched to the perfect film's by the least movement, which also names any vacant site, and a distance from the defect is from the nearest of that site and its H. The O K edge is the absorption of X-rays by one O's 1s electron, in the dipole approximation, as the mean of three polarisations. The cell is made self-consistent, without spin, with a whole 1s electron or half of one taken from that O and from the cell, in the meta-GGA r²SCAN or LAK. With that density held, the empty levels are found at four special k-points. A line's energy is its level, plus the cost in total energy of the whole hole in the same functional, plus one constant for each method, which puts crystalline ZnO's highest peak at 537.6 eV, the median of seven published spectra, which span 1.1 eV. Lines are Gaussians, 1 eV wide at half height, and there are no vibrations or excitations of a second electron. Everything is for 528 to 548 eV. The edge is where the cross-section first reaches 0.25 Mb, the mean energy is weighted by it, and a peak is a maximum that stands out by 3% of the highest. An initial-state shift is the depth of r²SCAN's 1s level with no hole, less the mean in the perfect cell. For that, the levels of the half of the atoms that lie furthest from the defect are aligned with the perfect cell's. The O is the hydroxyl's, or at a vacancy the one within 4 Å whose level the vacancy changes most, up or down. It's compared with the O at the same site of the perfect film. A film's spectrum would be the mean over all its O. In, Ga and Zn count as bonded to O within 2.65, 2.35 and 2.5 Å, and to H within 2.45, 2.2 and 2.25, and H to O within 1.3.", "film's_making": "The film is modelled by 8 cubic, periodic and stoichiometric cells of 168 atoms, with no surface and no hydrogen of their own. A learned potential cooled each from a melt, at 10 K/ps from 1,900 to 700 K, at no pressure. r²SCAN relaxed the cells to zero pressure, though a cube keeps a shear stress of about 1 GPa, and aged them: it put a vacancy (neutral, and +2) or a proton at each O, or a hydride beside each metal atom, relaxed, undid that and relaxed again, and kept any form that was over 0.04 eV lower with no O–O or metal–metal bond. A wider search can still find lower ones. A sputtered or ALD film isn't made so, and its structure may differ.", "known_errors": "At three sites in r²SCAN with a whole hole, a 3×3×3 mesh in place of the four k-points changed the cross-section by 1% on average, and moved the edge and peaks by at most 0.1 eV, though a faint peak can come or go. No larger cell was tried, and no second code has repeated a spectrum.", "lab_check": "Six measured peaks of crystalline β-Ga₂O₃, In₂O₃ and Mg(OH)₂ were compared with our nearest ones. On the scale that we had fixed beforehand, from the highest peaks of ZnO and MgO, r²SCAN's with a whole hole were 1.0 eV off on average, or 30% of the peaks' spacing, which misses our bar of 15%. That matched different peaks of MgO, so after seeing the spectra we set the scale here on ZnO alone. On it the miss is 0.5 eV (15%) with a whole hole in either functional, which is no fresh test. Half a hole does as well on the oxides, but gives no separate first peak in the hydroxide. The heights weren't checked, and we found no measured spectrum of a film like these or of a defect.", "series": "O K edges: oxygen vacancies in amorphous InGaZnO₄", "cell": {"name": "cell 5, site 96", "atoms_with_no_defect": "In24 Ga24 Zn24 O96", "side_Å": 12.84, "film's_density_g/cm³": 5.84}, "charge": "0", "metals_about_the_vacant_site_in_the_perfect_film": "InGa2Zn", "atoms_within_4_Å_of_the_defect_or_described_below,_by_their_numbers_in_this_cell,_xyz_in_Å": "the vacant site: 0.00 0.00 0.00; Ga 27: -1.34 -0.54 0.51; Ga 43: -0.04 1.53 -0.68; Zn 51: 1.41 -0.94 -1.34; O 144: 2.09 0.65 -0.39; In 18: 1.56 0.75 1.62; O 104: -0.20 -1.69 -2.12; O 157: 0.29 2.57 0.88; O 125: -2.39 0.87 1.21; O 164: -1.21 -1.44 2.13; O 75: -2.52 -1.58 -0.57; O 103: -1.74 2.22 -1.20; O 156: 0.91 2.34 -2.13; O 111: 1.84 -1.12 2.52; O 162: 0.23 1.11 3.19; Ga 45: -1.34 -2.92 -1.28; In 7: -1.44 2.39 2.35; O 128: 2.60 -2.36 -1.27; O 133: 1.72 -0.21 -3.38; Ga 34: -0.13 -0.84 -3.75; In 17: -3.61 1.46 -0.34; O 106: -0.99 -3.85 0.30", "O": "atom 144", "is": "the most changed O within 4 Å", "neighbours_(and_how_many_O_each_metal_has)": "Zn at 1.98 Å (4 O), In at 2.08 Å (5 O), In at 2.13 Å (4 O), Ga at 2.32 Å (4 O)", "from_the_defect_Å": 2.23, "in_the_perfect_film": "In at 2.04 Å (4 O), Zn at 2.08 Å (5 O), In at 2.10 Å (6 O)", "moved_from_there_Å": 0.26, "initial-state_shift_in_r²SCAN_eV": 0.5, "of_which_the_change_from_the_perfect_film_eV": 0.72, "absorption_in_the_perfect_film": {"cross-section_in_Mb_at_every_0.5_eV_from_528_eV": {"r²SCAN, whole hole": "0.00 0.00 0.00 0.00 0.01 0.06 0.15 0.30 0.56 0.82 0.91 0.87 0.77 0.68 0.66 0.65 0.61 0.61 0.62 0.64 0.71 0.76 0.66 0.53 0.55 0.57 0.51 0.44 0.39 0.34 0.31 0.32 0.36 0.36 0.32 0.32 0.34 0.36 0.36 0.37 0.37", "r²SCAN, half a hole": "0.00 0.00 0.00 0.01 0.04 0.10 0.19 0.33 0.55 0.81 0.96 0.97 0.84 0.74 0.76 0.73 0.73 0.75 0.73 0.76 0.87 0.90 0.78 0.72 0.75 0.71 0.63 0.56 0.47 0.40 0.39 0.42 0.44 0.39 0.36 0.37 0.39 0.40 0.40 0.39 0.42", "LAK, whole hole": "0.00 0.00 0.00 0.00 0.02 0.08 0.17 0.32 0.58 0.82 0.89 0.83 0.74 0.67 0.65 0.63 0.59 0.58 0.58 0.60 0.67 0.73 0.64 0.51 0.52 0.54 0.48 0.43 0.38 0.34 0.32 0.33 0.36 0.35 0.31 0.31 0.34 0.36 0.37 0.36 0.37"}, "peaks_in_eV_(and_Mb)": {"r²SCAN, whole hole": "533.0 (0.91), 538.5 (0.76), 540.3 (0.57), 544.3 (0.37)", "r²SCAN, half a hole": "533.3 (0.99), 538.3 (0.91), 540.0 (0.75), 543.8 (0.44)", "LAK, whole hole": "532.9 (0.89), 538.5 (0.73), 540.3 (0.54), 544.2 (0.36)"}, "edge_eV": {"r²SCAN, whole hole": 531.37, "r²SCAN, half a hole": 531.25, "LAK, whole hole": 531.3}, "mean_energy_eV": {"r²SCAN, whole hole": 538.31, "r²SCAN, half a hole": 538.42, "LAK, whole hole": 538.28}}, "absorption_with_the_defect": {"cross-section_in_Mb_at_every_0.5_eV_from_528_eV": {"r²SCAN, whole hole": "0.00 0.00 0.00 0.00 0.00 0.03 0.15 0.34 0.57 0.88 1.11 1.00 0.67 0.50 0.56 0.66 0.68 0.65 0.70 0.72 0.66 0.66 0.66 0.57 0.50 0.54 0.56 0.52 0.47 0.41 0.32 0.27 0.29 0.31 0.30 0.29 0.32 0.35 0.34 0.35 0.35", "r²SCAN, half a hole": "0.00 0.00 0.00 0.00 0.02 0.09 0.22 0.40 0.64 0.94 1.15 1.03 0.75 0.66 0.73 0.76 0.71 0.76 0.87 0.84 0.82 0.84 0.77 0.68 0.69 0.72 0.70 0.65 0.58 0.45 0.37 0.36 0.38 0.37 0.34 0.36 0.39 0.38 0.38 0.38 0.37", "LAK, whole hole": "0.00 0.00 0.00 0.00 0.01 0.06 0.20 0.37 0.59 0.89 1.08 0.93 0.60 0.48 0.57 0.67 0.67 0.63 0.66 0.66 0.62 0.63 0.64 0.55 0.48 0.51 0.53 0.50 0.46 0.39 0.31 0.28 0.29 0.31 0.29 0.28 0.32 0.34 0.34 0.34 0.34"}, "peaks_in_eV_(and_Mb)": {"r²SCAN, whole hole": "533.1 (1.12), 537.3 (0.72), 540.9 (0.56)", "r²SCAN, half a hole": "533.1 (1.16), 535.4 (0.76), 537.1 (0.88), 540.5 (0.72)", "LAK, whole hole": "533.0 (1.08), 535.7 (0.69), 537.2 (0.68), 538.8 (0.65), 540.9 (0.53)"}, "edge_eV": {"r²SCAN, whole hole": 531.27, "r²SCAN, half a hole": 531.11, "LAK, whole hole": 531.15}, "mean_energy_eV": {"r²SCAN, whole hole": 538.18, "r²SCAN, half a hole": 538.25, "LAK, whole hole": 538.15}}, "change_from_the_perfect_film_eV": {"edge": {"r²SCAN, whole hole": -0.1, "r²SCAN, half a hole": -0.14, "LAK, whole hole": -0.15}, "mean energy": {"r²SCAN, whole hole": -0.13, "r²SCAN, half a hole": -0.16, "LAK, whole hole": -0.14}}, "run_times": ["r²SCAN ground state, with core levels and field gradients, in VASP, 2 runs (167 to 168 atoms): 502 to 821 s each on 16 vCPUs (AMD EPYC, Intel Xeon).", "r²SCAN single point with a core hole, and its absorption at that density, in VASP, 2 runs (167 to 168 atoms): 1,282 to 2,389 s each on 16 vCPUs (AMD EPYC, Intel Xeon).", "r²SCAN single point with half a core hole, and its absorption at that density, in VASP, 2 runs (167 to 168 atoms): 2,034 to 2,524 s each on 16 vCPUs (AMD EPYC).", "LAK single point with a core hole, and its absorption at that density, in VASP, 2 runs (167 to 168 atoms): 2,366 to 2,603 s each on 16 vCPUs (Intel Xeon).", "LAK ground state, with core levels and field gradients, in VASP, 2 runs (167 to 168 atoms): 606 to 611 s each on 16 vCPUs (AMD EPYC, Intel Xeon)."]}